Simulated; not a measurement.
{"formula": "Ti5Ge3", "space_group": "P6_3/mcm", "property": "orbital make-up of the electronic states", "method": {"name": "r²SCAN, with Löwdin's projections of the states", "program": "our DFT code", "known_error": "In our tests on 61 crystals, our DFT code and VASP agreed within 0.05 eV on a centre and 1 point on a share nine times in ten, but another choice of orbitals often changes a share by 10 to 60% of itself, and typically moves a centre by 0.1 eV, or by 0.3 for an early metal's d and 0.7 for a metal's p."}, "notes": ["Our DFT code projects the states on free atoms' orbitals, made orthogonal by Löwdin's method, and our own script averages over energy, so counts and shares are approximate.", "A shell's centre is the mean energy of the middle 80% of its filled states, over all its element's atoms, and its marks are the means around their 10% and 90% points. Its count includes its share of the bonds, so a formally empty shell has one too.", "Energies are from the Fermi level, and states are counted down to −17 eV. A shell may have gaps between its marks, so its centre is a mean and needn't be a level. Weight in a distant band can pull a mark far out, and the centre too.", "Densities of states are of both spins, and are converged to about 5%, except beside narrow peaks and in dips. Those at the Fermi level are averaged over about 0.1 eV, so beside a steep edge they take in its tail.", "The rest of the states lies in shells that aren't named, such as most elements' outer s, or in no orbital, as between the atoms. Most metals' empty p shells aren't projected on, so their neighbours' counts and shares take in part of that weight."], "structure": {"cell": {"a": 7.549, "c": 5.194}, "sites": [["Ti", "4d", "1/3", "2/3", 0], ["Ti", "6g", 0.251, 0, 0.25], ["Ge", "6g", 0.6108, 0, 0.25]], "relaxed_in": "r²SCAN", "starting_structure": "a measured one from the Crystallography Open Database"}, "values": {"filled_shells": {"Ti 3d": {"electrons_per_atom": 2.9, "centre_eV": -1.65, "lower_mark_eV": -4.8, "upper_mark_eV": -0.4}, "Ge 4s": {"electrons_per_atom": 1.4, "centre_eV": -9.23, "lower_mark_eV": -10.5, "upper_mark_eV": -6.2}, "Ge 4p": {"electrons_per_atom": 3.2, "centre_eV": -3.16, "lower_mark_eV": -5.4, "upper_mark_eV": -1.6}}, "states_at_the_fermi_level_per_eV_per_atom": 0.55, "mean_states_per_eV_per_atom_in_ranges_from_the_fermi_level": {"−1.5 to 0 eV": 0.72, "−0.3 to 0 eV": 0.54, "0 to 0.3 eV": 0.64, "0 to 1.5 eV": 0.85}, "shares_at_the_fermi_level_percent": {"Ti 3d": 91, "Ge 4p": 4, "the rest": 4}, "states_at_the_fermi_level_per_eV_per_atom_of_its_element": {"Ti 3d": 0.81, "Ge 4s": 0.004, "Ge 4p": 0.057}}, "ground_state": {"method": "r²SCAN", "program": "our DFT code", "energy_above_hull_meV_per_atom": 0, "magnetic_order": "none"}, "notes_on_the_results": {"notes": ["Within 1.5 eV of the Fermi level the density of states, per eV and atom and averaged over about 0.1 eV, is highest (1.48) at +0.50 eV. It stays above half of that from +0.28 to +0.68 eV. Within 1.5 eV of the Fermi level it is lowest (0.47) at −1.35 eV."]}, "run_times": {"this_property": ["Our DFT code, r²SCAN single point with density of states (16 atoms, 252 k-points, 1,300-point k-mesh for the density of states): 37 s on 16 vCPUs (AMD EPYC)."]}}